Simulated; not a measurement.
{"formula": "BaZnFe6O11", "space_group": "R-3m", "property": "a calculation that gave no result", "of": {"calculation": "magnetocrystalline anisotropy", "settings": {"functional": "r2SCAN", "self-consistent": false}}, "method": {"name": "magnetocrystalline anisotropy, for the crystal as relaxed in r²SCAN+U (U = 2.5 eV on Fe)", "program": "dft"}, "notes": ["The remaining notes are on the crystal's structure and ground state.", "In our tests on oxides, the gap in r²SCAN with a U missed measured ones by 0.5 eV on average, and was about as often too wide as too narrow.", "r²SCAN+U can choose the wrong magnetic order, or give one to a crystal that really has none."], "structure": {"cell": {"a": 5.887, "c": 43.657}, "sites": [["Ba", "6c", 0, 0, 0.2008], ["Zn", "6c", 0, 0, 0.3477], ["Fe", "3a", 0, 0, 0], ["Fe", "3b", 0, 0, 0.5], ["Fe", "6c", 0, 0, 0.124], ["Fe", "6c", 0, 0, 0.4339], ["Fe", "18h", 0.1639, 0.8361, 0.7232], ["O", "6c", 0, 0, 0.0814], ["O", "6c", 0, 0, 0.302], ["O", "18h", 0.153, 0.847, 0.0293], ["O", "18h", 0.158, 0.842, 0.5287], ["O", "18h", 0.1631, 0.8369, 0.2513]], "relaxed_in": "r²SCAN+U (U = 2.5 eV on Fe)", "starting_structure": "a calculated one from the Materials Project"}, "ground_state": {"method": "r²SCAN+U", "program": "dft", "energy_above_hull_meV_per_atom": 10, "magnetic_order": "ferrimagnetic"}, "notes_on_the_results": {"notes": ["The anisotropy is not settled, since the spins' response to spin–orbit coupling comes out unstable. An unstable response may be the method's fault, or the calculated collinear order may be no minimum.", "The remaining notes are on the crystal's structure and ground state.", "The crystal's relaxation began in space group Cm with 38 atoms in the primitive cell, and ended within 0.03 Å of the higher symmetry of space group R-3m."]}, "run_times": {"this_calculation": ["r²SCAN single point with force-theorem magnetic anisotropy, stopped by an error, 3 runs (38 atoms, 30 k-points, spin-polarised): 2.7 to 5.7 min each on 16 vCPUs, summing to 13 min."]}}